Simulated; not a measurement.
{"formula": "Cu2V2O7", "space_group": "C2/c", "property": "surface energy and band edges", "of": {"face": "(1 1 -1)", "termination": "CuO3, with CuO at 0.58 Å beneath it as cut"}, "method": {"name": "r²SCAN on a slab, with HSE06 for the band edges that are marked so", "program": "dft", "known_error": "Magnets with a gap are untested, and on ten faces of other crystals ionisation energies were on average 0.8 eV too low in r²SCAN and 0.4 eV off in HSE06, and up to 1.7 and 1.1 too low."}, "notes": ["The slab was started in the crystal's magnetic order, and no other was tried at the face.", "The band edges are the crystal's own, and leave out the face's states in the gap.", "The moments are sizes, for each element's outermost atoms, however deep those lie. Each is within a sphere whose radius is about 0.4 of its atom's shortest bond, so a change in that bond at the face changes the value by that alone.", "The cut breaks 10.8 Cu–O (1.95 to 2.28 Å) bonds per nm², for the two new faces together.", "The slab's atoms weren't shaken in DFT, so any distortion that orders the orbitals at the face may have been missed. In our tests with a U on six faces whose ions have a choice of orbitals, shaking lowered two surface energies, by 12 and 23%.", "The slab is bare and stoichiometric. A learned potential (PET-OMat) chose its cut and starting positions, from which r²SCAN relaxed it, with its middle held. A reconstruction may have been missed.", "The remaining notes are on the crystal's structure and ground state.", "r²SCAN can choose the wrong magnetic order, or give one to a crystal that really has none."], "caution": "Some of these results are doubtful; see the notes after them.", "values": {"surface_energy_J_per_m2": 0.56, "ionisation_energy_eV": 6.9, "electron_affinity_eV": 5.54, "ionisation_energy_hse06_eV": 8.01, "electron_affinity_hse06_eV": 4.44, "gap_at_face_eV": 0.84, "empty_surface_states_below_conduction_bottom_eV": 0.53, "tensile_surface_stress_averaged_over_directions_N_per_m": 1.1, "outer_atoms_move_out_from_slab_middle_A": {"Cu": -0.1, "O": {"least": -0.06, "greatest": 0.12}}, "moment_within_spheres_of_topmost_atoms_μB": {"Cu": 0.59}, "their_moment_within_spheres_in_the_crystal_μB": {"Cu": 0.66}}, "structure": {"cell": {"a": 7.75, "b": 7.951, "c": 10.087, "beta": 109.85}, "sites": [["Cu", "8f", 0.1888, 0.0714, 0.4856], ["V", "8f", 0.2211, 0.2799, 0.7861], ["O", "4e", 0, 0.6304, 0.25], ["O", "8f", 0.1236, 0.0899, 0.1026], ["O", "8f", 0.2261, 0.0955, 0.8633], ["O", "8f", 0.2396, 0.2511, 0.3731]], "relaxed_in": "r²SCAN", "starting_structure": "a measured one from the Crystallography Open Database", "slab": {"atoms": 66, "thickness_A": 15.8, "surface_cell": {"a": 5.55, "b": 10.3, "gamma": 104.2}}}, "ground_state": {"method": "r²SCAN", "program": "dft", "energy_above_hull_meV_per_atom": 0, "magnetic_order": "antiferromagnetic"}, "notes_on_the_results": {"notes": ["The surface stress isn't converged with thickness: a thinner slab gives 1.4 N/m.", "The remaining notes are on the crystal's structure and ground state.", "Without a U, the gap in r²SCAN of a compound with moments on an open d shell can be several times too narrow."]}, "run_times": {"this_property": ["The learned potential PET-OMat, first guess at the structure, which DFT may not use (22 atoms): 9 s on 4 vCPUs (Intel Xeon).", "The learned potential PET-OMat, screening and relaxations of candidate slabs, 3 runs (at most 96 atoms): from 98 s (1 face) to 9.7 min (14 faces) on 16 vCPUs, summing to 13 min.", "r²SCAN relaxation in a fixed cell, 6 runs (spin-polarised, cell with vacuum): from 1.8 min (44 atoms, 6 k-points, 4 steps) to 2.6 h (132 atoms, 6 k-points, 7 steps) on 16 vCPUs (AMD EPYC), summing to 3.3 h.", "r²SCAN single point, 11 runs (spin-polarised): from 22 s (22 atoms, 48 k-points) to 8.4 min (88 atoms, 12 k-points, cell with vacuum) on 16 vCPUs, summing to 33 min.", "r²SCAN single point (132 atoms, 12 k-points, spin-polarised, cell with vacuum): 13 min on 32 vCPUs (AMD EPYC).", "r²SCAN single point with band energies (132 atoms, 12 k-points, bands at 17 k-points, spin-polarised, cell with vacuum): 38 min on 32 vCPUs (AMD EPYC).", "r²SCAN single point with band energies (22 atoms, 30 k-points, bands at 1 k-point, spin-polarised): 67 s on 4 vCPUs (AMD EPYC).", "r²SCAN single point with band energies, 2 runs (66 atoms, spin-polarised, cell with vacuum): 10 min (18 k-points, bands at 22 k-points) and 17 min (16 k-points, bands at 38 k-points) on 16 vCPUs (AMD EPYC).", "HSE06 single point with band energies (22 atoms, 30 k-points, bands at 3 k-points, spin-polarised): 5.2 min on 16 vCPUs (AMD EPYC).", "HSE06 single point (88 atoms, 6 k-points, spin-polarised, cell with vacuum): 2.7 h on 32 vCPUs (AMD EPYC).", "HSE06 single point, 2 runs (44 atoms, spin-polarised, cell with vacuum): 44 min (9 k-points) and 48 min (6 k-points) on 16 vCPUs (AMD EPYC).", "Together these used 213 vCPU-hours.", "These runs were for 3 cuts of its faces together."]}}